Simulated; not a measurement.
{"formula": "MgHgS2", "space_group": "P3m1", "property": "spin–orbit splittings at the band edges", "method": {"name": "r²SCAN with spin–orbit coupling", "program": "dft", "known_error": "In our tests on 11 semiconductors with no atom heavier than tellurium, r²SCAN's split-off energies were typically 5% under the measured ones (in Carrier and Wei, arXiv:cond-mat/0403409), while its gaps are usually too narrow, and its spin splittings have had only one test against measurement (Sakano et al., arXiv:1205.3005)."}, "notes": ["The bands, and so the gap, were made self-consistent with spin–orbit coupling, with no atom moved.", "The remaining notes are on the crystal's structure and ground state.", "The gap in r²SCAN is typically 20 to 30% too narrow, by our tests."], "caution": "The crystal's structure or ground state is in some doubt; see the notes after the results.", "structure": {"cell": {"a": 3.884, "c": 6.627}, "sites": [["Mg", "1a", 0, 0, 0], ["Hg", "1b", "1/3", "2/3", 0.4736], ["S", "1b", "1/3", "2/3", 0.837], ["S", "1c", "2/3", "1/3", 0.257]], "relaxed_in": "r²SCAN", "starting_structure": "a calculated one from the Alexandria database"}, "values": {"r²SCAN_gap_without_the_coupling_eV": 1.26, "r²SCAN_gap_with_the_coupling_eV": 1.24, "valence_top_at": "Γ", "conduction_bottom_at": "Γ", "valence_spin_splitting_meV": 8, "valence_spin_splitting_coefficient_α_eV_Å": 0.1, "conduction_spin_splitting_meV": 0, "conduction_spin_splitting_coefficient_α_eV_Å": 0.07}, "ground_state": {"method": "r²SCAN", "program": "dft", "energy_above_hull_meV_per_atom": 89, "magnetic_order": "none"}, "notes_on_the_results": {"notes": ["Without the coupling, the valence edge at Γ has three levels within 288 meV. With it, the second pair of levels there lies 34 meV lower than the first, and the third 317 meV lower. The closest fit to one threefold level has a split-off energy of 60 meV. That doesn't count as a value, since unrelated levels can fit an energy so far under their spread by chance.", "Without the coupling, the conduction edge isn't a threefold level that lies clear of the other bands, so it gets no split-off energy.", "Spins at the valence edge: the band's two branches lie 8.1 meV apart. The edge lies 0.040 Å⁻¹ from Γ, where time reversal makes them meet, and under 1 meV higher than the band there. Near Γ they part by 2αk, with a linear coefficient α of 0.10 eV Å along [0 0 1] and next to nothing across it. The two branches carry next to no spin.", "Spins at the conduction edge: the band's two branches lie within 1 meV of each other. Near Γ they part by 2αk, with a linear coefficient α of 0.07 eV Å across [0 0 1] and next to nothing along it. The spins circle round the point at right angles to k, in Rashba's pattern. Their component along any one axis makes up at most 50% of their squared length, with each direction of k weighted by its splitting squared. Rashba's pattern makes up 100% of the spins' squared length, with the same weights.", "The remaining notes are on the crystal's structure and ground state.", "Another structure of this formula, one from Alexandria in space group Pna2_1, lies 54 meV per atom below the crystal."]}, "run_times": {"this_property": ["r²SCAN+SOC single point with band energies (4 atoms, 144 k-points, with a search for the band edges over many further k-points): 9 s on 16 vCPUs (Intel Xeon)."]}}